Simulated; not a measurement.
{"formula": "CaPd2AsP", "space_group": "I4mm", "property": "plasma frequency and Fermi velocity", "method": {"name": "r²SCAN", "program": "The DFT code and BoltzTraP2 26.3.1", "known_error": "In our tests on 28 metals, its plasma frequencies missed the measured ones by 13% in the median and were mostly too high, most of all in the magnets Fe and FeSn, at 1.7 and 2.6 times the measured."}, "notes": ["BoltzTraP2 interpolated the bands from 210 irreducible k-points. The sums over the Fermi surface are at 300 K, without spin–orbit coupling. The plasma frequency is Drude's, unscreened. All electrons are taken to have one mean free path λ, which isn't calculated. Correlations that make electrons heavier are left out."], "structure": {"cell": {"a": 4.212, "c": 10.023}, "sites": [["Ca", "2a", 0, 0, 0], ["Pd", "4b", 0, 0.5, 0.2412], ["As", "2a", 0, 0, 0.3891], ["P", "2a", 0, 0, 0.6209]], "relaxed_in": "r²SCAN", "starting_structure": "a calculated one from the Open Quantum Materials Database"}, "values": {"plasma_frequency_eV": 4.98, "rms_fermi_velocity_1e5_m_per_s": 6.8, "resistivity_times_mean_free_path_1e-16_ohm_m2": 13.7, "lowest_plasma_frequency_eV": 4.39, "highest_plasma_frequency_eV": 6.0, "resistivity_times_mean_free_path_along_best_axis_1e-16_ohm_m2": 9.98, "resistivity_times_mean_free_path_along_worst_axis_1e-16_ohm_m2": 16.8}, "ground_state": {"method": "r²SCAN", "program": "dft", "energy_above_hull_meV_per_atom": 18, "magnetic_order": "none"}, "notes_on_the_results": {"notes": ["The plasma frequency is 4.39 eV in the ab plane and 6.00 along c, with a root mean square of 4.98. On their own k-mesh, these sums have 0.37 states per eV and atom at the Fermi level.", "The resistivity times λ is 16.8 × 10⁻¹⁶ Ω m² in the ab plane and 9.98 along c, with a harmonic mean of 13.7."]}, "run_times": {"this_property": ["r²SCAN single point with band energies, 3 runs (5 atoms, 512 k-points): from 13 s (bands at 89 k-points) to 25 s (bands at 320 k-points) on 4 vCPUs (AMD EPYC), summing to 57 s.", "BoltzTraP2, band interpolation and Boltzmann transport, 2 runs (5 atoms, 3 bands): 10 s (89 irreducible k-points) and 10 s (210 irreducible k-points) on 4 vCPUs (AMD EPYC).", "Together these used 5.1 vCPU-minutes."]}}